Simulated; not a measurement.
{"formula": "Na14Cd2O9", "space_group": "P-3", "property": "point defect", "of": {"defect": "Cd on Na's site", "site": ["Na", "6g", 0.0411, 0.3583, 0.0922]}, "method": {"name": "DD-RSH-CAM supercell at one k-point, with the atoms held where r²SCAN left them after a search in PBEsol, and corrected for its size", "program": "VASP 6.6.1, with our DFT code for the band gap and the permittivities, and pydefect 0.10.1 for the correction"}, "notes": ["The remaining notes are on the crystal's structure and ground state.", "The gap of an oxide of Zn, Cd, In or tetravalent Sn in r²SCAN is often half the real one."], "caution": "Some of these results are doubtful; see the notes after them.", "structure": {"cell": {"a": 6.728, "c": 9.374}, "sites": [["Na", "2c", 0, 0, 0.2539], ["Na", "6g", 0.0411, 0.3583, 0.0922], ["Na", "6g", 0.0609, 0.6867, 0.4094], ["Cd", "2d", "1/3", "2/3", 0.7403], ["O", "1a", 0, 0, 0], ["O", "2d", "1/3", "2/3", 0.9753], ["O", "6g", 0.0388, 0.6947, 0.6598]], "relaxed_in": "r²SCAN", "starting_structure": "a calculated one from the Materials Project"}, "values": {"stable_charges": null, "transition_levels": null}, "ground_state": {"method": "r²SCAN", "program": "our DFT code", "energy_above_hull_meV_per_atom": 2, "magnetic_order": "none"}, "notes_on_the_results": {"notes": ["Charges from +1 to −1 were calculated, in a supercell of 75 atoms whose images lie 11.5 Å apart. There, at one mean-value k-point, away from Γ, VASP relaxed 13 defect structures with PBEsol, and then, with r²SCAN, the best at each charge that the defect held. A relaxation stops, often at its first step in the second functional, once it is predicted to gain under 4 meV more in the first or 8 meV in the second, and that gain is counted. One that runs out of steps may have up to 50 meV left. The size correction (after Kumagai and Oba) uses a static permittivity of 6.6 to 7.7 by axis. Of three sites it is on the one that is lowest at a charge of +1, by 0.03 and 0.15 eV in PBEsol. Its other charges were started only there, and on another site its levels may differ.", "VASP then ran DD-RSH-CAM on three of the defect's structures and on the perfect cell, with the atoms held. Those are the states that were stable in r²SCAN or might become so, and the hybrid hasn't tested any other charge. The valence-band top is the perfect cell's highest level, moved by r²SCAN's step from its k-point to the true top, and the gap of 4.9 eV is DD-RSH-CAM's by our DFT code. DD-RSH-CAM's share of exact exchange falls from 100% at short range to 32% at long range, which is the inverse of the crystal's electronic permittivity, and is half way between at 0.4 Å.", "Its levels in DD-RSH-CAM aren't settled, since at a charge of 0 a carrier has a wide orbital, which in so small a cell gains up to 0.5 eV too much by exchange with itself.", "Counting from the valence-band top, the study from r²SCAN's energies, in HSE06's gap of 2.9 eV, has (+1/0) shallow, about 0.091 eV from the conduction-band bottom by a hydrogen-like model.", "These further numbers aren't settled. By DD-RSH-CAM's own states, at +1, 0 and −1, (+1/0) lies 0.43 eV below the conduction-band bottom. The energy of so spread an electron depends on the cell. At its one k-point, the perfect crystal's lowest empty level lies 0.59 eV above the conduction-band bottom, and the electron gains up to 0.55 eV by exchange with itself."], "on_the_method": {"known_error": "This sort of defect wasn't checked systematically, but donors' levels deeper than 0.1 eV were 0.4 eV from measured ones on average, and anion vacancies' 0.2 eV."}}, "run_times": {"this_property": ["Our DFT code, r²SCAN DFPT permittivity and Born charges with their ground state (25 atoms, 48 k-points, further k-points of its own for the field's response): 54 s on 16 vCPUs (AMD EPYC).", "Our DFT code, RPA@r²SCAN dielectric matrix at one q-point with its ground state (25 atoms, 4 k-points, 1,533 empty bands, 150 eV screening cutoff): 84 s on 16 vCPUs (Intel Xeon).", "Our DFT code, DD-RSH-CAM single point (25 atoms, 24 k-points): 91 s on 16 vCPUs (Intel Xeon).", "Our DFT code, r²SCAN single point (25 atoms, 24 k-points): 13 s on 4 vCPUs (AMD EPYC).", "Our DFT code, HSE06 single point (25 atoms, 24 k-points): 55 s on 16 vCPUs (AMD EPYC).", "Our DFT code, r²SCAN single point with band energies (25 atoms, 48 k-points, bands at 4 k-points): 16 s on 4 vCPUs (AMD EPYC).", "Our DFT code, r²SCAN DFPT Γ-point phonons, permittivity and Born charges with their ground state (25 atoms, 48 k-points, further k-points of its own for the field's response): 73 s on 16 vCPUs (AMD EPYC).", "pydefect, finite-size charge corrections, 15 runs: 2 to 4 s each on 4 vCPUs (AMD EPYC), summing to 42 s.", "Its runs, timed or not, include those on the perfect crystal, and the semilocal search for the defect's structures."]}}